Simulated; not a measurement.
{"formula": "C12H16FeN2O8", "space_group": "P-1", "property": "orbital make-up of the electronic states", "method": {"name": "r²SCAN+rVV10, with Löwdin's projections of the states", "program": "our DFT code", "known_error": "In our tests on 61 crystals, our DFT code and VASP agreed within 0.05 eV on a centre and 1 point on a share nine times in ten, but another choice of orbitals often changes a share by 10 to 60% of itself, and typically moves a centre by 0.1 eV, or by 0.3 for an early metal's d and 0.7 for a metal's p."}, "notes": ["Our DFT code projects the states on free atoms' orbitals, made orthogonal by Löwdin's method, and our own script averages over energy, so counts and shares are approximate.", "The remaining notes are on the crystal's structure and ground state.", "Without a U, the gap in r²SCAN+rVV10 of a compound with moments on an open d shell can be several times too narrow.", "r²SCAN+rVV10 can choose the wrong magnetic order, or give one to a crystal that really has none."], "caution": "The crystal's structure or ground state is in some doubt; see the notes after the results.", "values": {"filled_shells": null, "shares_of_the_band_edges_percent": null}, "structure": {"cell": {"a": 6.258, "b": 6.655, "c": 9.231, "alpha": 95.66, "beta": 104.73, "gamma": 113.82}, "sites": [["N", "2i", 0.2435, 0.1457, 0.2296], ["H", "2i", 0.0502, 0.9074, 0.691], ["H", "2i", 0.0733, 0.6589, 0.8794], ["H", "2i", 0.1224, 0.3264, 0.8545], ["H", "2i", 0.1626, 0.6632, 0.5557], ["H", "2i", 0.2002, 0.2023, 0.5857], ["H", "2i", 0.2634, 0.7627, 0.0487], ["H", "2i", 0.3506, 0.2723, 0.8718], ["H", "2i", 0.4382, 0.7825, 0.8267], ["Fe", "1a", 0, 0, 0], ["C", "2i", 0.1469, 0.1447, 0.3442], ["C", "2i", 0.2864, 0.2043, 0.4977], ["C", "2i", 0.3053, 0.6747, 0.2977], ["C", "2i", 0.3589, 0.7189, 0.581], ["C", "2i", 0.4609, 0.7295, 0.4627], ["C", "2i", 0.4888, 0.2175, 0.2679], ["O", "2i", 0.0737, 0.5882, 0.2671], ["O", "2i", 0.1759, 0.8016, 0.9571], ["O", "2i", 0.2243, 0.2668, 0.9182], ["O", "2i", 0.4164, 0.7222, 0.2002]], "relaxed_in": "r²SCAN+rVV10", "starting_structure": "a measured one from the Crystallography Open Database"}, "ground_state": {"method": "r²SCAN+rVV10", "program": "our DFT code", "energy_above_hull_meV_per_atom": 149, "magnetic_order": "ferromagnetic", "kind_of_order_is_decided_in_this_method": false}, "notes_on_the_results": {"notes": ["A run for this analysis departs from the ground state's: a moment differs by 2.00 μB. So one of the two isn't converged, or they are in different states. For that reason its figures, which follow, don't count as the crystal's values. Filled states per atom, of the shells that this analysis covers, with their centre, and in brackets their mean energies around the 10% and the 90% mark: N 2p, 3.1 electrons at −5.90 eV (−8.94 to −3.68); H 1s, 0.5 electrons at −8.11 eV (−10.43 to −5.13); Fe 3d, 6.4 electrons at −1.47 eV (−5.05 to −0.08); C 2p, 2.4 electrons at −6.52 eV (−9.74 to −3.13); O 2p, 4.9 electrons at −5.55 eV (−9.59 to −2.84). Energies are from the valence-band top, and states are counted down to −12 eV. A shell may have gaps between its marks, and a little weight in a distant band can pull either one far out.", "A run for this analysis departs from the ground state's: a moment differs by 2.00 μB. So one of the two isn't converged, or they are in different states. For that reason its figures, which follow, don't count as the crystal's values. States within 0.3 eV of the valence-band top: 88% Fe 3d, 7% C 2p, 3% O 2p and 1% N 2p. The highest filled state itself is 87% Fe 3d, 7% C 2p and 4% O 2p. States within 0.3 eV of the conduction-band bottom: 39% C 2p, 28% Fe 3d, 17% N 2p, 10% O 2p, 1% H 1s and 5% in other orbitals. The lowest empty state itself is 61% Fe 3d, 12% N 2p, 11% C 2p, 7% O 2p, 2% H 1s and 7% in other orbitals. The analysis covers only N 2p, H 1s, Fe 3d, C 2p and O 2p, so any other shell, such as the s of Fe, counts among the other orbitals, however large its part. The other spin's edge lies 1.12 eV below the top and 0.06 eV above the bottom. The top and the bottom have the same spin.", "The remaining notes are on the crystal's structure and ground state.", "Its volume ends 6% smaller than in the measured structure from which it began. The calculation leaves out thermal and zero-point expansion.", "The magnetic order is undecided, since the lowest states are too close to rank with confidence."]}, "run_times": {"this_property": ["Our DFT code, r²SCAN+rVV10 single point with density of states, 2 runs (39 atoms, 700-point k-mesh for the density of states, spin-polarised): 10 min (280 k-points) and 15 min (120 k-points) on 16 vCPUs (Intel Xeon)."]}}